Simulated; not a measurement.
{"formula": "Hf4Zn2In5", "space_group": "P2/m", "property": "optical response and colour of a metal", "method": {"name": "r²SCAN", "program": "dft", "known_error": "In our tests on 21 metals, its reflectance near 633 nm missed the measured one by 4 percentage points in the median, but by 19 to 28 in copper, TiN and AuAl₂, and in an earlier test by 38 in VN."}, "notes": ["The spectrum is that of independent particles, without local fields or spin–orbit coupling. The free electrons' damping isn't calculated, but taken as 0.1 eV. The transitions between bands are smeared by 0.1 eV, and their lifetimes, which would smooth peaks and dips, are left out.", "A reflectance is a flat surface's at normal incidence, and the colour is that of its mirror reflection in daylight. They and ε are means over polarisations. The film is free-standing and has that mean ε, and the sunlight is AM1.5G. The sphere is far smaller than the wavelength, and a value for a range is a mean over photon energy.", "The lowest plasmon is taken as the first energy at which ε₁ rises through zero with an ε₂ under 2, or under 5 if that zero is sharp. The strongest peak of energy loss can lie far higher. Over 8 eV ε₁ often grazes zero, so the plasmon can be many eV wide, and another zero could have counted. Its energy hasn't been tested against measurement."], "structure": {"cell": {"a": 7.466, "b": 3.161, "c": 9.523, "beta": 94.89}, "sites": [["Hf", "2m", 0.2476, 0, 0.5573], ["Hf", "2m", 0.3313, 0, 0.1264], ["Zn", "2n", 0.4361, 0.5, 0.3704], ["In", "1b", 0, 0.5, 0], ["In", "2n", 0.0608, 0.5, 0.3117], ["In", "2n", 0.3214, 0.5, 0.8404]], "relaxed_in": "r²SCAN", "starting_structure": "a calculated one from the Alexandria database"}, "values": {"unscreened_plasma_energy_of_free_electrons_eV": 2.49, "least_unscreened_plasma_energy_over_polarisations_eV": 1.81, "polarisation_of_plasmon_and_onset": "in the direction in which the crystal conducts best", "lowest_plasmon_eV": 14.02, "interband_onset_eV": null, "reflectance_percent": {"450 nm": 52, "550 nm": 54, "633 nm": 54, "650 nm": 54}, "permittivity_at_633_nm": {"ε1": 5.3, "ε2": 24}, "interband_ε2": {"0.5 eV": 50, "0.75 eV": 37, "1 eV": 32, "1.25 eV": 31, "1.5 eV": 28, "2 eV": 24, "3 eV": 18, "5 eV": 10}, "colour_CIELAB": {"L*": 78, "a*": 0, "b*": 1, "C*": 1}, "sunlight_absorbed_by_an_opaque_piece_percent": 45, "daylight_through_a_10_nm_film_percent": 19, "width_of_hyperbolic_range_eV": 0.0, "absorption_of_a_small_sphere_in_water_um2_per_um3": {"400 to 700 nm": 12, "700 to 1350 nm": 4.1}, "mean_interband_ε2_from_800_to_2500_nm": 34}, "ground_state": {"method": "r²SCAN", "program": "dft", "energy_above_hull_meV_per_atom": 12, "magnetic_order": "none"}, "notes_on_the_results": {"notes": ["The free electrons' plasma energy is 2.49 eV (3.1 along b, 2.4 nearly perpendicular to the bc plane and 1.8 at 4° from c). The plasmon is given for light polarised in the direction in which the crystal conducts best. That polarisation's ε₁ first rises through zero at 0.71 eV, but with an ε₂ of 46 that is too damped to count as a plasmon. The lowest zero that is sharp, or has little loss, is the plasmon at 14.02 eV.", "For light polarised in the direction in which the crystal conducts best, the ε₂ of the transitions between bands is already over 1 at 0.3 eV, the lowest energy that is looked at, so no onset is given. A clear window, in which it stays under 1 just above the plasmon, is looked for only where the plasmon lies under 5 eV.", "At 633 nm, depending on the polarisation, the reflectance runs from 52 to 57%, a contrast of 5 points.", "The absorption of a small sphere of it in water has no strong, clear peak between 0.5 and 5 eV, but rises to 51 μm² per μm³ by 5 eV. The sphere's plasmon needs ε₁ near −3.5 and a small ε₂.", "From 3.11 eV to 4.09 eV, ε₁ is negative for one polarisation and positive for another, and that is the widest of several such stretches. But to count as hyperbolic it has to be larger in size than ε₂ in both, and no such range is 0.05 eV wide. Within that stretch it comes nearest at 3.49 eV, where ε is −1.7 + 18i along b and 1.5 + 16i at 39° from a."]}, "run_times": {"this_property": ["r²SCAN single point with independent-particle optics (11 atoms, 280 k-points, 140-point k-mesh for the optics, 183 bands, k·p interpolation between the k-points): 35 s on 16 vCPUs (AMD EPYC)."]}}